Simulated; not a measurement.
{"formula": "Sr3TeS2", "space_group": "Immm", "property": "point defect", "of": {"defect": "interstitial H"}, "method": {"name": "DD-RSH-CAM supercell at one k-point, with the atoms held where r²SCAN+rVV10 left them after a search in PBEsol, and corrected for its size", "program": "VASP 6.6.1, with our DFT code for the band gap and the permittivities, and pydefect 0.10.1 for the correction", "known_error": "Hydrogen's levels were 0.13 eV from measured ones on average in eight semiconductors."}, "notes": ["Charges from +1 to −1 were calculated, in a supercell of 48 atoms whose images lie 10.8 Å apart. There, at one mean-value k-point, away from Γ, VASP relaxed eleven defect structures with PBEsol, and then, with r²SCAN+rVV10, the best at each charge that the defect held. A relaxation stops, often at its first step in the second functional, once it is predicted to gain under 4 meV more in the first or 8 meV in the second, and that gain is counted. One that runs out of steps may have up to 50 meV left. The size correction (after Kumagai and Oba) uses a static permittivity of 10.6 to 14.2 by axis.", "VASP then ran DD-RSH-CAM on four of the defect's structures and on the perfect cell, with the atoms held. Those are the states that were stable in r²SCAN or might become so, and the hybrid hasn't tested any other charge. The valence-band top is the perfect cell's highest level, moved by r²SCAN's step from its k-point to the true top, and the gap of 3.3 eV is DD-RSH-CAM's by our DFT code. These values leave out spin–orbit coupling, which narrows the ground state's gap by 0.10 eV. DD-RSH-CAM's share of exact exchange falls from 100% at short range to 21% at long range, which is the inverse of the crystal's electronic permittivity, and is half way between at 0.4 Å.", "Only its likeliest places were calculated, so a lower one may have been missed. Only the nearest neighbours are listed, so longer bonds may be left out.", "The remaining notes are on the crystal's structure and ground state.", "The gap in r²SCAN+rVV10 is typically 20 to 30% too narrow, by our tests.", "With spin–orbit coupling a gap in r²SCAN+rVV10 is usually too narrow, so it needn't be nearer the real one than the gap without."], "values": {"host_band_gap_eV": 3.27, "stable_charges": [1, -1], "transition_levels": [{"charges": "+1/-1", "above_valence_band_eV": 1.89, "below_conduction_band_eV": 1.37}]}, "structure": {"cell": {"a": 4.384, "b": 6.296, "c": 13.246}, "sites": [["Sr", "2a", 0, 0, 0], ["Sr", "4i", 0, 0, 0.3176], ["Te", "2d", 0.5, 0, 0.5], ["S", "4j", 0.5, 0, 0.165]], "relaxed_in": "r²SCAN+rVV10", "starting_structure": "a calculated one from the Alexandria database"}, "ground_state": {"method": "r²SCAN+rVV10", "program": "our DFT code", "energy_above_hull_meV_per_atom": 55, "magnetic_order": "none"}, "notes_on_the_results": {"notes": ["As the Fermi level rises through the gap, the defect's charge goes from +1 to −1. (+1/−1) lies 1.89 eV above the valence-band top and 1.37 eV below the conduction-band bottom. It takes more than one electron at once (negative U), and there the charge 0 lies 0.70 eV higher.", "Counting from the valence-band top, the study from r²SCAN+rVV10's energies, in HSE06's gap of 2.6 eV, has (+1/−1) at 1.39 eV. That puts (+1/−1) 1.26 eV below HSE06's conduction-band bottom.", "At a charge of +1, it has 1 S at 1.37 Å. At a charge of −1, it has 4 Sr at 2.38 to 2.47 Å."]}, "run_times": {"this_property": ["Our DFT code, r²SCAN DFPT permittivity and Born charges with their ground state (6 atoms, 72 k-points, further k-points of its own for the field's response): 85 s on 4 vCPUs (Intel Xeon).", "Our DFT code, RPA@r²SCAN dielectric matrix at one q-point with its ground state (6 atoms, 4 k-points, 763 empty bands, 150 eV screening cutoff): 16 s on 16 vCPUs (Intel Xeon).", "Our DFT code, DD-RSH-CAM single point (6 atoms, 48 k-points): 31 s on 16 vCPUs (Intel Xeon).", "Our DFT code, DD-RSH-CAM's screened stand-in single point with band energies (6 atoms, 48 k-points, bands at 2 k-points): 60 s on 16 vCPUs (Intel Xeon).", "Our DFT code, r²SCAN single point, 2 runs (6 atoms): 6 s (48 k-points) and 10 s (192 k-points) on 4 vCPUs (AMD EPYC).", "Our DFT code, r²SCAN single point with band energies, 3 runs (6 atoms): from 8 s (48 k-points, bands at 24 k-points) to 13 s (48 k-points, bands at 78 k-points) on 4 vCPUs, summing to 31 s.", "Our DFT code, HSE06 single point with band energies (6 atoms, 48 k-points, bands at 2 k-points): 45 s on 16 vCPUs (Intel Xeon).", "Our DFT code, r²SCAN DFPT Γ-point phonons, permittivity and Born charges with their ground state (6 atoms, 72 k-points, further k-points of its own for the field's response): 37 s on 16 vCPUs (Intel Xeon).", "pydefect, finite-size charge corrections, 19 runs: 2 to 4 s each on 4 vCPUs, summing to 47 s.", "Its runs, timed or not, include those on the perfect crystal, and the semilocal search for the defect's structures."]}}